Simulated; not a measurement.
{"material": "amorphous Si₆₅Ca₃₅ oxynitride with 22% N", "family": "silicate glasses and oxynitrides", "design": {"base": "Si", "second": "Ca", "second_percent": 35, "third": null, "third_percent": 0, "fourth": null, "fourth_percent": 0, "nitrogen": 22}, "nominal_atomic_percent": {"Ca": 14.08, "N": 13.15, "O": 46.63, "Si": 26.14}, "method": "One cell of this glass, which learned potentials quenched from the melt and DFT then relaxed. One cell's values scatter about the glass's. Springs kept the hot anions from pairing. So fast a quench leaves more disorder than a real glass has, and the composition may really crystallise or unmix. VASP then calculated the cells in r²SCAN+rVV10 at one k-point, without spin. A cell counts as relaxed if no force is over 0.15 eV/Å. A learned potential proposes how the ions follow a strain or a field, and directions in which it slides are pinned. That can leave one cell's modulus a fifth too high. The moduli are Voigt's averages, an upper bound. Neighbours are counted within 1.32 times the cation's usual distance to its three nearest anions, and their means are over the cations. The mean bond length averages each kind of bond's median. The formation energy is from the elements' crystals and molecules, whose runs had their own cutoff and k-meshes, with no correction. The electrons' responses are plain r²SCAN's. The spectrum is of independent electrons on a finer mesh, with the empty bands raised by HSE06's shift. Tauc's line is fitted where α is 30,000 to 200,000 per cm, and no gap is given where it ends well below the cells' lowest transitions. The index is at 633 nm, from ε∞ in a finite field, with that spectrum's dispersion.", "check_against_measurements": {"summary": "Against measurements on dense films and bulk glasses of oxides and oxynitrides, this method's mean error, and its root-mean-square error in a change, were: density 1% low and 5% (45 cases); Young's modulus 18% low and 21% (29 cases); index 1% high and 3% (34 cases); dielectric constant κ 3% low and 37% (76 cases); Tauc gap 13% low and 23% (31 cases, and 1 with no value). Over amorphous materials of all sorts, they were 1% high and 2% for 50 bond lengths, and 1% high and 13% for 53 coordination numbers. No formation energy or thermal conductivity was compared.", "properties": {"density": {"bar": "met", "least_change_taken_as_resolved": "12%"}, "Young's modulus": {"bar": "missed, with an error in a change of 21% (23% among films), against a bar of 11% and 64% for predicting no change", "least_change_taken_as_resolved": "26%"}, "refractive index": {"bar": "missed, with an error in a change of 4.1% among films, against a bar of 3.5% and 19% for predicting no change", "least_change_taken_as_resolved": "7%"}, "dielectric constant κ": {"bar": "missed, with an error in a change of 37% (45% among films), against a bar of 15% and 90% for predicting no change", "least_change_taken_as_resolved": "45%"}, "Tauc gap": {"bar": "missed, with an error in a change of 23%, against a bar of 9% and 39% for predicting no change", "least_change_taken_as_resolved": "26%"}, "mean bond length": {"bar": "missed, with an error in a change of 2.7% among films, against a bar of 2% and 22% for predicting no change", "least_change_taken_as_resolved": "4%"}, "mean coordination number": {"bar": "missed, with an error in a change of 13% (15% among films), against a bar of 10% and 69% for predicting no change", "least_change_taken_as_resolved": "17%"}}}, "atoms_in_the_cell": {"Ca": 14, "N": 14, "O": 47, "Si": 27}, "density_g_per_cm3": 2.815, "youngs_modulus_gpa": 98.694, "mean_coordination": 4.659, "mean_bond_length_angstrom": 1.984, "formation_energy_ev_per_atom": -2.673, "bulk_modulus_gpa": 75.477, "shear_modulus_gpa": 38.49, "failures": [], "structure_from_the_learned_potential": {"cubic_cell_side_angstrom": 11.031, "positions_angstrom": {"Ca": [[9.575, 0.299, 1.682], [4.278, 5.241, 9.694], [8.682, 6.869, 4.792], [6.361, 0.156, 6.679], [7.124, 9.562, 10.914], [0.767, 5.507, 10.235], [10.228, 7.974, 8.01], [5.976, 2.833, 3.305], [6.367, 5.559, 1.236], [1.414, 10.116, 4.275], [9.917, 4.063, 2.208], [1.821, 2.441, 8.219], [3.143, 9.748, 7.29], [2.978, 2.168, 0.486]], "N": [[10.323, 2.136, 5.896], [8.211, 3.058, 7.326], [7.185, 5.538, 6.065], [9.633, 6.606, 2.474], [10.045, 10.693, 4.436], [5.119, 8.557, 9.835], [0.967, 5.321, 1.755], [0.73, 7.897, 0.984], [2.517, 9.551, 10.749], [9.638, 6.992, 10.22], [3.608, 7.237, 4.275], [6.227, 1.453, 8.505], [10.276, 1.712, 8.716], [9.297, 9.163, 0.958]], "O": [[11.005, 9.274, 9.808], [3.051, 4.819, 3.534], [3.889, 2.62, 9.611], [5.483, 9.21, 7.243], [3.792, 1.563, 7.268], [0.89, 1.297, 3.859], [5.705, 8.351, 3.484], [7.191, 7.589, 1.258], [1.607, 10.964, 8.545], [7.714, 0.881, 0.501], [0.495, 0.583, 10.937], [1.985, 2.979, 2.332], [3.764, 9.934, 2.974], [5.853, 4.152, 8.008], [7.37, 10.064, 5.072], [5.264, 6.633, 7.841], [9.644, 4.865, 5.761], [5.578, 5.212, 3.344], [9.689, 2.519, 0.352], [2.725, 4.756, 8.225], [8.227, 8.65, 3.336], [9.321, 8.637, 6.106], [4.438, 1.454, 2.195], [0.553, 3.826, 4.32], [1.796, 8.578, 5.861], [6.92, 5.79, 10.166], [7.518, 3.446, 1.555], [1.854, 5.926, 5.798], [4.535, 5.113, 5.783], [3.536, 7.778, 1.633], [4.141, 0.018, 9.288], [7.489, 7.934, 8.749], [6.367, 10.716, 2.768], [4.959, 10.401, 0.653], [0.71, 4.048, 7.024], [0.731, 6.485, 8.119], [3.111, 11.013, 5.425], [5.322, 1.559, 5.106], [9.484, 2.073, 3.239], [0.95, 7.436, 3.696], [8.744, 0.239, 6.835], [8.811, 5.639, 8.204], [2.651, 6.748, 10.422], [7.501, 3.194, 9.993], [2.844, 2.589, 5.013], [1.001, 3.071, 10.313], [3.589, 4.433, 0.891]], "Si": [[4.834, 10.959, 2.178], [3.815, 1.403, 5.615], [4.124, 8.305, 3.065], [9.403, 1.745, 7.326], [10.301, 1.303, 4.388], [5.827, 8.117, 8.381], [7.956, 2.454, 0.322], [8.386, 4.734, 6.893], [2.376, 7.934, 0.408], [6.867, 9.452, 3.657], [10.807, 2.006, 10.229], [1.613, 5.438, 7.33], [1.702, 2.717, 3.895], [5.737, 5.382, 6.863], [4.607, 1.494, 8.74], [0.31, 6.787, 2.269], [8.999, 10.119, 5.599], [10.363, 8.299, 11.018], [2.453, 4.606, 2.021], [8.159, 6.52, 9.494], [6.93, 2.949, 8.482], [4.304, 5.603, 4.242], [10.82, 3.739, 5.755], [1.18, 10.395, 9.959], [2.023, 7.28, 4.955], [4.18, 9.802, 10.342], [8.632, 7.888, 1.89]]}}, "structure_relaxed_by_dft": {"cubic_cell_side_angstrom": 11.018, "positions_angstrom": {"Ca": [[9.555, 0.305, 1.691], [4.273, 5.238, 9.683], [8.682, 6.861, 4.792], [6.342, 0.161, 6.667], [7.111, 9.544, 10.904], [0.754, 5.498, 10.232], [10.254, 7.968, 7.993], [5.979, 2.835, 3.306], [6.369, 5.561, 1.234], [1.391, 10.094, 4.257], [9.902, 4.06, 2.228], [1.83, 2.435, 8.2], [3.131, 9.735, 7.275], [2.977, 2.165, 0.481]], "N": [[10.325, 2.127, 5.902], [8.204, 3.054, 7.315], [7.175, 5.535, 6.057], [9.616, 6.595, 2.463], [10.03, 10.674, 4.438], [5.121, 8.546, 9.823], [0.962, 5.307, 1.752], [0.723, 7.884, 0.979], [2.514, 9.532, 10.725], [9.623, 7.002, 10.191], [3.601, 7.237, 4.284], [6.229, 1.447, 8.503], [10.257, 1.699, 8.723], [9.294, 9.16, 0.969]], "O": [[10.995, 9.27, 9.791], [3.048, 4.814, 3.525], [3.878, 2.612, 9.594], [5.469, 9.202, 7.222], [3.799, 1.547, 7.252], [0.88, 1.291, 3.841], [5.7, 8.338, 3.481], [7.18, 7.596, 1.254], [1.605, 10.963, 8.526], [7.696, 0.882, 0.511], [0.509, 0.587, 10.933], [1.986, 2.972, 2.32], [3.762, 9.927, 2.969], [5.846, 4.147, 8.0], [7.36, 10.05, 5.076], [5.247, 6.627, 7.825], [9.634, 4.857, 5.746], [5.574, 5.222, 3.336], [9.685, 2.508, 0.37], [2.749, 4.73, 8.196], [8.223, 8.638, 3.341], [9.301, 8.618, 6.115], [4.438, 1.466, 2.195], [0.554, 3.824, 4.312], [1.763, 8.57, 5.865], [6.905, 5.793, 10.142], [7.514, 3.453, 1.557], [1.842, 5.913, 5.789], [4.522, 5.095, 5.774], [3.518, 7.769, 1.636], [4.124, 0.014, 9.271], [7.478, 7.926, 8.717], [6.361, 10.704, 2.771], [4.954, 10.394, 0.65], [0.699, 4.045, 7.031], [0.76, 6.475, 8.127], [3.096, 10.995, 5.407], [5.32, 1.553, 5.086], [9.45, 2.074, 3.255], [0.946, 7.428, 3.688], [8.731, 0.238, 6.834], [8.814, 5.631, 8.19], [2.64, 6.728, 10.409], [7.507, 3.197, 9.982], [2.836, 2.586, 5.009], [1.011, 3.073, 10.298], [3.595, 4.429, 0.884]], "Si": [[4.831, 10.952, 2.175], [3.81, 1.397, 5.597], [4.118, 8.295, 3.064], [9.397, 1.74, 7.328], [10.283, 1.299, 4.395], [5.815, 8.107, 8.364], [7.953, 2.456, 0.326], [8.375, 4.73, 6.882], [2.366, 7.922, 0.406], [6.861, 9.438, 3.659], [10.801, 2.007, 10.228], [1.622, 5.42, 7.322], [1.697, 2.711, 3.884], [5.725, 5.372, 6.852], [4.608, 1.486, 8.73], [0.304, 6.774, 2.263], [8.985, 10.103, 5.604], [10.351, 8.299, 11.003], [2.451, 4.599, 2.012], [8.151, 6.521, 9.468], [6.923, 2.945, 8.475], [4.296, 5.605, 4.238], [10.81, 3.732, 5.749], [1.185, 10.387, 9.945], [2.012, 7.273, 4.953], [4.177, 9.791, 10.324], [8.624, 7.886, 1.893]]}}, "run_times": ["melt and quench on the learned potential PET-MAD-S 1.6 (with VASP's single points, to correct its pressure), 6 runs (95 to 104 atoms): 3,961 to 4,555 s each on 4 vCPUs (Intel Xeon).", "r²SCAN+rVV10 relaxation in VASP, 6 runs (95 to 104 atoms): 195 to 723 s each on 16 vCPUs (AMD EPYC, Intel Xeon).", "r²SCAN response to a field in VASP, 4 runs (95 to 104 atoms): 1,001 to 1,743 s each on 16 vCPUs (AMD EPYC, Intel Xeon).", "r²SCAN+rVV10 force constants in VASP, 4 runs (95 to 104 atoms): 410 to 741 s each on 16 vCPUs (AMD EPYC, Intel Xeon).", "r²SCAN+rVV10 elastic constants in VASP, 5 runs (95 to 104 atoms): 809 to 1,059 s each on 16 vCPUs (AMD EPYC, Intel Xeon).", "HSE06 levels in VASP, 4 runs (95 to 104 atoms): 120 to 243 s each on 16 vCPUs (AMD EPYC, Intel Xeon).", "r²SCAN optical spectrum in VASP, 4 runs (95 to 104 atoms): 331 to 712 s each on 16 vCPUs (AMD EPYC, Intel Xeon).", "r²SCAN+rVV10 elastic constants in VASP, with no result: 905 s on 16 vCPUs (Intel Xeon)."]}